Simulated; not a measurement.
{"series": "Ions by the loss of I from SnI3X, in the gas", "what_changes": "the ligand X", "about": "These values are gathered from the members' own records, and the series may have further members that aren't given here. A pair of members is compared in the methods that have both. The methods disagree on it if two put it in opposite orders, each by more than any stated margin, and it's otherwise too close to tell if one is within that margin. Signs are counted likewise. A percentage is null where the mean size is within the margin. Agreement between methods doesn't show that they're right.", "quantities": [{"quantity": "the threshold at 0 K of dissociative attachment, with the electron on what is lost, in eV", "methods_and_checks": ["A threshold is the least energy that an electron has to bring for the parts at rest, with no barrier or resonance calculated, and a negative one means that the step gives out energy. Single points in PySCF, in a triple-zeta basis with diffuse functions (quadruple zeta for CCSD(T)), on ωB97X-D3(BJ) structures, with a shared spin–orbit shift and, unless the value is vertical, zero-point energy. A member may never have been made. Each ion has the lowest form that any start reached. Other isomers weren't searched for, and may lie lower. Thresholds of attachment aren't checked against measurements."], "members": [{"member": "e⁻ + SnHI3 → SnHI2 + I⁻ (X = H)", "ωB97M-V": -0.52, "PBE0-D3(BJ)": -0.49, "r²SCAN-D4": -0.62, "B2GP-PLYP-D3(BJ)": -0.41, "CCSD(T)": -0.48}, {"member": "e⁻ + SnMeI3 → SnMeI2 + I⁻ (X = Me)", "ωB97M-V": -0.46, "PBE0-D3(BJ)": -0.43, "r²SCAN-D4": -0.56, "B2GP-PLYP-D3(BJ)": -0.34, "CCSD(T)": -0.42}, {"member": "e⁻ + SnFI3 → SnFI2 + I⁻ (X = F)", "ωB97M-V": -0.68, "PBE0-D3(BJ)": -0.66, "r²SCAN-D4": -0.77, "B2GP-PLYP-D3(BJ)": -0.57, "CCSD(T)": -0.62}, {"member": "e⁻ + SnClI3 → SnClI2 + I⁻ (X = Cl)", "ωB97M-V": -0.69, "PBE0-D3(BJ)": -0.67, "r²SCAN-D4": -0.8, "B2GP-PLYP-D3(BJ)": -0.58, "CCSD(T)": -0.64}, {"member": "e⁻ + SnBrI3 → SnBrI2 + I⁻ (X = Br)", "ωB97M-V": -0.7, "PBE0-D3(BJ)": -0.69, "r²SCAN-D4": -0.82, "B2GP-PLYP-D3(BJ)": -0.6, "CCSD(T)": -0.66}, {"member": "e⁻ + SnI4 → SnI3 + I⁻ (X = I)", "ωB97M-V": -0.72, "PBE0-D3(BJ)": -0.71, "r²SCAN-D4": -0.85, "B2GP-PLYP-D3(BJ)": -0.62, "CCSD(T)": -0.69}], "agreement": {"margin": 0.05, "all methods": {"on_each_member's_sign": {"agree": 6, "disagree": 0}, "on_each_pair's_order": {"agree": 9, "disagree": 0, "too_close_to_tell": 6}}, "PBE0-D3(BJ) against ωB97M-V": {"on_each_member's_sign": {"agree": 6, "disagree": 0}, "on_each_pair's_order": {"agree": 9, "disagree": 0, "too_close_to_tell": 6}, "mean_difference": 0.02, "mean_absolute_difference_as_percent_of_the_mean_size": 3.2, "mean_absolute_difference_in_changes_between_members_as_percent_of_their_mean_size": 8.6}, "r²SCAN-D4 against ωB97M-V": {"on_each_member's_sign": {"agree": 6, "disagree": 0}, "on_each_pair's_order": {"agree": 9, "disagree": 0, "too_close_to_tell": 6}, "mean_difference": -0.108, "mean_absolute_difference_as_percent_of_the_mean_size": 17.2, "mean_absolute_difference_in_changes_between_members_as_percent_of_their_mean_size": 14.6}, "B2GP-PLYP-D3(BJ) against ωB97M-V": {"on_each_member's_sign": {"agree": 6, "disagree": 0}, "on_each_pair's_order": {"agree": 9, "disagree": 0, "too_close_to_tell": 6}, "mean_difference": 0.108, "mean_absolute_difference_as_percent_of_the_mean_size": 17.2, "mean_absolute_difference_in_changes_between_members_as_percent_of_their_mean_size": 7.0}, "CCSD(T) against ωB97M-V": {"on_each_member's_sign": {"agree": 6, "disagree": 0}, "on_each_pair's_order": {"agree": 9, "disagree": 0, "too_close_to_tell": 6}, "mean_difference": 0.0433, "mean_absolute_difference_as_percent_of_the_mean_size": 6.9, "mean_absolute_difference_in_changes_between_members_as_percent_of_their_mean_size": 9.7}}}, {"quantity": "the threshold at 0 K of dissociative ionisation, in eV", "methods_and_checks": ["A threshold is the least energy that an electron has to bring for the parts at rest, with no barrier or resonance calculated, and a negative one means that the step gives out energy. Single points in PySCF, in a triple-zeta basis with diffuse functions (quadruple zeta for CCSD(T)), on ωB97X-D3(BJ) structures, with a shared spin–orbit shift and, unless the value is vertical, zero-point energy. A member may never have been made. Each ion has the lowest form that any start reached. Other isomers weren't searched for, and may lie lower. The check that follows covers only the members that are marked as within it. On 16 measured thresholds of dissociative ionisation (of halomethanes, three hydrides and three carbonyls), ωB97M-V is off by a mean of 0.25 eV (2.1%), which passes the limit of 3% that was set beforehand, as do its trends."], "members": [{"member": "e⁻ + SnHI3 → SnHI2⁺ + I + 2 e⁻ (X = H)", "ωB97M-V": 10.03, "PBE0-D3(BJ)": 10.08, "r²SCAN-D4": 10.06, "B2GP-PLYP-D3(BJ)": 10.05, "CCSD(T)": 10.01}, {"member": "e⁻ + SnMeI3 → SnMeI2⁺ + I + 2 e⁻ (X = Me)", "ωB97M-V": 9.76, "PBE0-D3(BJ)": 9.8, "r²SCAN-D4": 9.78, "B2GP-PLYP-D3(BJ)": 9.79, "CCSD(T)": 9.75}, {"member": "e⁻ + SnFI3 → SnFI2⁺ + I + 2 e⁻ (X = F)", "ωB97M-V": 10.46, "PBE0-D3(BJ)": 10.52, "r²SCAN-D4": 10.51, "B2GP-PLYP-D3(BJ)": 10.5, "CCSD(T)": 10.45}, {"member": "e⁻ + SnClI3 → SnClI2⁺ + I + 2 e⁻ (X = Cl)", "ωB97M-V": 10.23, "PBE0-D3(BJ)": 10.28, "r²SCAN-D4": 10.26, "B2GP-PLYP-D3(BJ)": 10.26, "CCSD(T)": 10.21}, {"member": "e⁻ + SnBrI3 → SnBrI2⁺ + I + 2 e⁻ (X = Br)", "ωB97M-V": 10.11, "PBE0-D3(BJ)": 10.16, "r²SCAN-D4": 10.13, "B2GP-PLYP-D3(BJ)": 10.13, "CCSD(T)": 10.09}, {"member": "e⁻ + SnI4 → SnI3⁺ + I + 2 e⁻ (X = I)", "ωB97M-V": 9.94, "PBE0-D3(BJ)": 9.97, "r²SCAN-D4": 9.93, "B2GP-PLYP-D3(BJ)": 9.93, "CCSD(T)": 9.88}], "agreement": {"margin": 0.05, "all methods": {"on_each_member's_sign": {"agree": 6, "disagree": 0}, "on_each_pair's_order": {"agree": 15, "disagree": 0}}, "PBE0-D3(BJ) against ωB97M-V": {"on_each_member's_sign": {"agree": 6, "disagree": 0}, "on_each_pair's_order": {"agree": 15, "disagree": 0}, "mean_difference": 0.0467, "mean_absolute_difference_as_percent_of_the_mean_size": 0.5, "mean_absolute_difference_in_changes_between_members_as_percent_of_their_mean_size": 4.0}, "r²SCAN-D4 against ωB97M-V": {"on_each_member's_sign": {"agree": 6, "disagree": 0}, "on_each_pair's_order": {"agree": 15, "disagree": 0}, "mean_difference": 0.0233, "mean_absolute_difference_as_percent_of_the_mean_size": 0.3, "mean_absolute_difference_in_changes_between_members_as_percent_of_their_mean_size": 7.6}, "B2GP-PLYP-D3(BJ) against ωB97M-V": {"on_each_member's_sign": {"agree": 6, "disagree": 0}, "on_each_pair's_order": {"agree": 15, "disagree": 0}, "mean_difference": 0.0217, "mean_absolute_difference_as_percent_of_the_mean_size": 0.2, "mean_absolute_difference_in_changes_between_members_as_percent_of_their_mean_size": 6.5}, "CCSD(T) against ωB97M-V": {"on_each_member's_sign": {"agree": 6, "disagree": 0}, "on_each_pair's_order": {"agree": 15, "disagree": 0}, "mean_difference": -0.0233, "mean_absolute_difference_as_percent_of_the_mean_size": 0.2, "mean_absolute_difference_in_changes_between_members_as_percent_of_their_mean_size": 6.3}}}, {"quantity": "the threshold at 0 K of dissociative attachment, with the electron on what remains, in eV", "methods_and_checks": ["A threshold is the least energy that an electron has to bring for the parts at rest, with no barrier or resonance calculated, and a negative one means that the step gives out energy. Single points in PySCF, in a triple-zeta basis with diffuse functions (quadruple zeta for CCSD(T)), on ωB97X-D3(BJ) structures, with a shared spin–orbit shift and, unless the value is vertical, zero-point energy. A member may never have been made. Each ion has the lowest form that any start reached. Other isomers weren't searched for, and may lie lower. Thresholds of attachment aren't checked against measurements."], "members": [{"member": "e⁻ + SnHI3 → SnHI2⁻ + I (X = H)", "ωB97M-V": -0.95, "PBE0-D3(BJ)": -0.78, "r²SCAN-D4": -0.85, "B2GP-PLYP-D3(BJ)": -0.81, "CCSD(T)": -0.91}, {"member": "e⁻ + SnMeI3 → SnMeI2⁻ + I (X = Me)", "ωB97M-V": -0.77, "PBE0-D3(BJ)": -0.58, "r²SCAN-D4": -0.65, "B2GP-PLYP-D3(BJ)": -0.63, "CCSD(T)": -0.74}, {"member": "e⁻ + SnFI3 → SnFI2⁻ + I (X = F)", "ωB97M-V": -1.71, "PBE0-D3(BJ)": -1.53, "r²SCAN-D4": -1.58, "B2GP-PLYP-D3(BJ)": -1.59, "CCSD(T)": -1.64}, {"member": "e⁻ + SnClI3 → SnClI2⁻ + I (X = Cl)", "ωB97M-V": -1.72, "PBE0-D3(BJ)": -1.55, "r²SCAN-D4": -1.62, "B2GP-PLYP-D3(BJ)": -1.61, "CCSD(T)": -1.67}, {"member": "e⁻ + SnBrI3 → SnBrI2⁻ + I (X = Br)", "ωB97M-V": -1.72, "PBE0-D3(BJ)": -1.55, "r²SCAN-D4": -1.62, "B2GP-PLYP-D3(BJ)": -1.61, "CCSD(T)": -1.68}, {"member": "e⁻ + SnI4 → SnI3⁻ + I (X = I)", "ωB97M-V": -1.71, "PBE0-D3(BJ)": -1.54, "r²SCAN-D4": -1.61, "B2GP-PLYP-D3(BJ)": -1.58, "CCSD(T)": -1.67}], "agreement": {"margin": 0.05, "all methods": {"on_each_member's_sign": {"agree": 6, "disagree": 0}, "on_each_pair's_order": {"agree": 9, "disagree": 0, "too_close_to_tell": 6}}, "PBE0-D3(BJ) against ωB97M-V": {"on_each_member's_sign": {"agree": 6, "disagree": 0}, "on_each_pair's_order": {"agree": 9, "disagree": 0, "too_close_to_tell": 6}, "mean_difference": 0.175, "mean_absolute_difference_as_percent_of_the_mean_size": 12.2, "mean_absolute_difference_in_changes_between_members_as_percent_of_their_mean_size": 1.8}, "r²SCAN-D4 against ωB97M-V": {"on_each_member's_sign": {"agree": 6, "disagree": 0}, "on_each_pair's_order": {"agree": 9, "disagree": 0, "too_close_to_tell": 6}, "mean_difference": 0.108, "mean_absolute_difference_as_percent_of_the_mean_size": 7.6, "mean_absolute_difference_in_changes_between_members_as_percent_of_their_mean_size": 3.0}, "B2GP-PLYP-D3(BJ) against ωB97M-V": {"on_each_member's_sign": {"agree": 6, "disagree": 0}, "on_each_pair's_order": {"agree": 9, "disagree": 0, "too_close_to_tell": 6}, "mean_difference": 0.125, "mean_absolute_difference_as_percent_of_the_mean_size": 8.7, "mean_absolute_difference_in_changes_between_members_as_percent_of_their_mean_size": 3.5}, "CCSD(T) against ωB97M-V": {"on_each_member's_sign": {"agree": 6, "disagree": 0}, "on_each_pair's_order": {"agree": 9, "disagree": 0, "too_close_to_tell": 6}, "mean_difference": 0.045, "mean_absolute_difference_as_percent_of_the_mean_size": 3.1, "mean_absolute_difference_in_changes_between_members_as_percent_of_their_mean_size": 3.3}}}]}